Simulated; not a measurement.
{"formula": "BeSe", "space_group": "F-43m", "property": "point defect", "of": {"defect": "Mg on Be's site"}, "method": {"name": "DD-RSH-CAM supercell at one k-point, with the atoms held where r²SCAN left them after a search in PBEsol, and corrected for its size", "program": "VASP 6.6.1, with our DFT code for the band gap and the permittivities, and pydefect 0.10.1 for the correction", "known_error": "This sort of defect wasn't checked systematically, but donors' levels deeper than 0.1 eV were 0.4 eV from measured ones on average, and anion vacancies' 0.2 eV."}, "notes": ["An electron that might trap itself beside it wasn't sought. Only the nearest neighbours are listed, so longer bonds may be left out.", "The remaining notes are on the crystal's structure and ground state.", "The gap in r²SCAN is typically 20 to 30% too narrow, by our tests."], "values": {"host_band_gap_eV": 3.96, "stable_charges": [0], "transition_levels": []}, "structure": {"cell": {"a": 5.162}, "sites": [["Be", "4a", 0, 0, 0], ["Se", "4c", 0.25, 0.25, 0.25]], "relaxed_in": "r²SCAN", "starting_structure": "a calculated one from the Materials Project"}, "ground_state": {"method": "r²SCAN", "program": "our DFT code", "energy_above_hull_meV_per_atom": 0, "magnetic_order": "none"}, "notes_on_the_results": {"notes": ["Charges from +2 to −2 were calculated, in a supercell of 54 atoms whose images lie 11.0 Å apart. There, at one mean-value k-point, away from Γ, VASP relaxed 13 defect structures with PBEsol, and then, with r²SCAN, the best at each charge that the defect held. A relaxation stops, often at its first step in the second functional, once it is predicted to gain under 4 meV more in the first or 8 meV in the second, and that gain is counted. One that runs out of steps may have up to 50 meV left. The size correction (after Kumagai and Oba) uses a static permittivity of 7.5.", "VASP then ran DD-RSH-CAM on one of the defect's structures and on the perfect cell, with the atoms held. Those are the states that were stable in r²SCAN or might become so, and the hybrid hasn't tested any other charge. The valence-band top is the perfect cell's highest level, moved by r²SCAN's step from its k-point to the true top, and the gap of 4.0 eV is DD-RSH-CAM's by our DFT code. DD-RSH-CAM's share of exact exchange falls from 100% at short range to 18% at long range, which is the inverse of the crystal's electronic permittivity, and is half way between at 0.4 Å.", "The defect is neutral at every Fermi level, with no level found in the gap. No positive state was found to be stable in the gap. No negative state was found to be stable in the gap.", "Counting from the valence-band top, the study from r²SCAN's energies, in HSE06's gap of 3.5 eV, has no level in the gap.", "At a charge of 0, it has 4 Se at 2.44 Å, where Be had 4 Se at 2.24 Å."]}, "run_times": {"this_property": ["Our DFT code, r²SCAN DFPT permittivity and Born charges with their ground state (2 atoms, 7×7×7 k-mesh, 7×7×7 k-mesh for the density and further k-points of its own for the field's response): 6 s on 4 vCPUs (Intel Xeon 6975P-C).", "Our DFT code, RPA@r²SCAN dielectric matrix at one q-point with its ground state (2 atoms, 16 k-points, 309 empty bands, 150 eV screening cutoff): 3 s on 4 vCPUs (Intel Xeon).", "Our DFT code, DD-RSH-CAM single point (2 atoms, 5×5×5 k-mesh): 3 s on 16 vCPUs (AMD EPYC).", "Our DFT code, DD-RSH-CAM's screened stand-in single point with band energies (2 atoms, 5×5×5 k-mesh, bands at 2 k-points): 6 s on 16 vCPUs (AMD EPYC).", "Our DFT code, r²SCAN single point (2 atoms, 7×7×7 k-mesh): 6 s on 4 vCPUs (Intel Xeon).", "Our DFT code, HSE06 single point with band energies (2 atoms, 5×5×5 k-mesh, bands at 2 k-points): 7 s on 16 vCPUs (Intel Xeon).", "Our DFT code, r²SCAN single point with band energies (2 atoms, 8×8×8 k-mesh, bands at 4 k-points): 5 s on 4 vCPUs (Intel Xeon).", "Our DFT code, r²SCAN DFPT Γ-point phonons, permittivity and Born charges with their ground state (2 atoms, 7×7×7 k-mesh, 7×7×7 k-mesh for the density and further k-points of its own for the field's response): 4 s on 4 vCPUs (AMD EPYC).", "pydefect, finite-size charge corrections, 13 runs: 2 to 3 s each on 4 vCPUs (AMD EPYC), summing to 27 s.", "Its runs, timed or not, include those on the perfect crystal, and the semilocal search for the defect's structures."]}}